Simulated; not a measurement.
{"formula": "(NO2)2(S3O10)", "space_group": "Cc", "property": "orbital make-up of the electronic states", "method": {"name": "r²SCAN+rVV10, with Löwdin's projections of the states", "program": "our DFT code", "known_error": "In our tests on 61 crystals, our DFT code and VASP agreed within 0.05 eV on a centre and 1 point on a share nine times in ten, but another choice of orbitals often changes a share by 10 to 60% of itself, and typically moves a centre by 0.1 eV, or by 0.3 for an early metal's d and 0.7 for a metal's p."}, "notes": ["Our DFT code projects the states on free atoms' orbitals, made orthogonal by Löwdin's method, and our own script averages over energy, so counts and shares are approximate.", "A shell's centre is the mean energy of the middle 80% of its filled states, over all its element's atoms, and its marks are the means around their 10% and 90% points. Its count includes its share of the bonds, so a formally empty shell has one too.", "Energies are from the valence-band top, and states are counted down to −12 eV. A shell may have gaps between its marks, so its centre is a mean and needn't be a level. Weight in a distant band can pull a mark far out, and the centre too.", "The shares of the highest filled and the lowest empty state are means over any states that are degenerate with them. Those within 0.3 eV can differ, since a flatter band nearby can outweigh that state.", "The rest of the states lies in shells that aren't named, such as most elements' outer s, or in no orbital, as between the atoms.", "The remaining notes are on the crystal's structure and ground state.", "In a crystal of molecules, the gap in r²SCAN+rVV10 was typically 35 to 45% narrower than by G₀W₀ in our tests."], "caution": "Some of these results are doubtful; see the notes after them.", "values": {"filled_shells": {"N 2p": {"electrons_per_atom": 2.2, "centre_eV": -11.1, "lower_mark_eV": -11.2, "upper_mark_eV": -10.8}, "S 3p": {"electrons_per_atom": 1.4, "centre_eV": -6.23, "lower_mark_eV": -10.6, "upper_mark_eV": -3.2}, "O 2p": {"electrons_per_atom": 4.5, "centre_eV": -3.82, "lower_mark_eV": -9.6, "upper_mark_eV": -0.7}}, "shares_within_0.3_eV_of_the_valence_band_top_percent": {"O 2p": 99, "the rest": 1}, "shares_within_0.3_eV_of_the_conduction_band_bottom_percent": {"O 2p": 55, "N 2p": 44, "the rest": 1}, "shares_of_the_highest_filled_state_percent": {"O 2p": 99, "the rest": 1}, "shares_of_the_lowest_empty_state_percent": {"O 2p": 55, "N 2p": 44, "the rest": 2}}, "structure": {"cell": {"a": 19.249, "b": 7.055, "c": 7.485, "beta": 101.62}, "sites": [["N", "4a", 0, 0.154, 0], ["N", "4a", 0.1941, 0.3461, 0.3443], ["S", "4a", 0.1999, 0.1791, 0.842], ["S", "4a", 0.3471, 0.2225, 0.9896], ["S", "4a", 0.4944, 0.1792, 0.9963], ["O", "4a", 0.0325, 0.4969, 0.5145], ["O", "4a", 0.0582, 0.1258, 0.0244], ["O", "4a", 0.1358, 0.374, 0.3104], ["O", "4a", 0.1617, 0.0029, 0.8211], ["O", "4a", 0.1952, 0.2912, 0.0009], ["O", "4a", 0.1964, 0.2911, 0.6794], ["O", "4a", 0.2526, 0.3238, 0.3775], ["O", "4a", 0.2852, 0.0903, 0.8876], ["O", "4a", 0.347, 0.2243, 0.1794], ["O", "4a", 0.3471, 0.397, 0.8928], ["O", "4a", 0.4091, 0.0904, 0.9522], ["O", "4a", 0.4415, 0.3235, 0.4751], ["O", "4a", 0.4982, 0.2909, 0.837], ["O", "4a", 0.4987, 0.2916, 0.1595]], "relaxed_in": "r²SCAN+rVV10", "starting_structure": "a calculated one from the Materials Project"}, "ground_state": {"method": "r²SCAN+rVV10", "program": "our DFT code", "energy_above_hull_meV_per_atom": 0, "magnetic_order": "none"}, "notes_on_the_results": {"notes": ["What a shell has below the lowest energy that is counted, as in the 2s bands of N, O and F, is left out, so its count can be short. That limit may run through a band here, so the marks and centres of N 2p and S 3p may depend on it."]}, "run_times": {"this_property": ["Our DFT code, r²SCAN+rVV10 single point with density of states (38 atoms, 4×4×4 k-mesh, 648-point k-mesh for the density of states): 2.6 min on 16 vCPUs (AMD EPYC)."]}}